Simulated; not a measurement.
{"formula": "Cs4NaHf3H2F19", "space_group": "P2_1/m", "property": "electric field gradients and quadrupole couplings", "method": {"name": "r²SCAN", "program": "dft", "known_error": "In our tests on 74 crystals, 83 quadrupole couplings of various elements lay typically 10% from the measured ones, and within 25% four times in five, though small ones can be far off."}, "notes": ["The gradients are for atoms at rest. Vzz is the tensor's principal value of largest size. A coupling is the size of eQVzz/h, for the isotope's tabulated quadrupole moment Q (Stone, IAEA, INDC(NDS)-0833, 2021). A site's number counts its element's sites in the structure's order.", "Spin–orbit coupling is left out, which can move the gradients at and beside Hf. In our tests it moved some heavy elements' by next to nothing, and Bi's in Bi₂Se₃ by over half.", "Our tests had no ²H.", "The remaining notes are on the crystal's structure and ground state.", "The gap of a halide in r²SCAN is typically 25 to 35% too narrow, by our tests."], "caution": "Some of these results are doubtful; see the notes after them.", "values": {"sites": {"Cs1": {"Vzz_1e21_V_per_m2": 4.07, "asymmetry": 0.67, "isotope": "133Cs", "quadrupole_coupling_size_MHz": 0.337, "highest_NQR_line_MHz": 0.069}, "Cs2": {"Vzz_1e21_V_per_m2": 2.41, "asymmetry": 0.55, "isotope": "133Cs", "quadrupole_coupling_size_MHz": 0.2, "highest_NQR_line_MHz": 0.042}, "Cs3": {"Vzz_1e21_V_per_m2": -5.74, "asymmetry": 0.26, "isotope": "133Cs", "quadrupole_coupling_size_MHz": 0.476, "highest_NQR_line_MHz": 0.101}, "Cs4": {"Vzz_1e21_V_per_m2": 3.23, "asymmetry": 0.97, "isotope": "133Cs", "quadrupole_coupling_size_MHz": 0.268, "highest_NQR_line_MHz": 0.052}, "Na": {"Vzz_1e21_V_per_m2": 0.99, "asymmetry": 0.51, "Vzz_axis": "towards a neighbouring F", "isotope": "23Na", "quadrupole_coupling_size_MHz": 2.48, "highest_NQR_line_MHz": 1.3}, "Hf1": {"Vzz_1e21_V_per_m2": 20.3, "asymmetry": 0.58, "isotope": "177Hf", "quadrupole_coupling_size_MHz": 1654, "highest_NQR_line_MHz": 342}, "Hf2": {"Vzz_1e21_V_per_m2": 20.0, "asymmetry": 0.86, "isotope": "177Hf", "quadrupole_coupling_size_MHz": 1628, "highest_NQR_line_MHz": 321}, "Hf3": {"Vzz_1e21_V_per_m2": 15.0, "asymmetry": 0.26, "isotope": "177Hf", "quadrupole_coupling_size_MHz": 1222, "highest_NQR_line_MHz": 260}, "H1": {"Vzz_1e21_V_per_m2": 2.37, "asymmetry": 0.0, "isotope": "2H", "quadrupole_coupling_size_MHz": 0.164, "highest_NQR_line_MHz": 0.123}, "H2": {"Vzz_1e21_V_per_m2": 2.45, "asymmetry": 0.0, "isotope": "2H", "quadrupole_coupling_size_MHz": 0.17, "highest_NQR_line_MHz": 0.127}, "F1": {"Vzz_1e21_V_per_m2": 8.44, "asymmetry": 0.25}, "F2": {"Vzz_1e21_V_per_m2": 9.86, "asymmetry": 0.36}, "F3": {"Vzz_1e21_V_per_m2": 17.9, "asymmetry": 0.03}, "F4": {"Vzz_1e21_V_per_m2": 18.3, "asymmetry": 0.02}, "F5": {"Vzz_1e21_V_per_m2": 8.22, "asymmetry": 0.1}, "F6": {"Vzz_1e21_V_per_m2": 4.73, "asymmetry": 0.61}, "F7": {"Vzz_1e21_V_per_m2": 5.93, "asymmetry": 0.1}, "F8": {"Vzz_1e21_V_per_m2": 6.09, "asymmetry": 0.12}, "F9": {"Vzz_1e21_V_per_m2": 4.96, "asymmetry": 0.94}, "F10": {"Vzz_1e21_V_per_m2": 2.49, "asymmetry": 0.41}, "F11": {"Vzz_1e21_V_per_m2": 4.15, "asymmetry": 0.57}, "F12": {"Vzz_1e21_V_per_m2": 4.15, "asymmetry": 0.61}, "F13": {"Vzz_1e21_V_per_m2": 4.5, "asymmetry": 0.65}, "F14": {"Vzz_1e21_V_per_m2": 5.44, "asymmetry": 0.56}}}, "structure": {"cell": {"a": 11.512, "b": 6.859, "c": 13.229, "beta": 110.25}, "sites": [["Cs", "2e", 0.0243, 0.25, 0.4278], ["Cs", "2e", 0.4685, 0.25, 0.0848], ["Cs", "2e", 0.6377, 0.25, 0.4234], ["Cs", "2e", 0.8549, 0.25, 0.0755], ["Na", "2e", 0.2356, 0.25, 0.2489], ["Hf", "2e", 0.2702, 0.25, 0.7522], ["Hf", "2e", 0.5826, 0.25, 0.7443], ["Hf", "2e", 0.905, 0.25, 0.7541], ["H", "2e", 0.1196, 0.25, 1.0008], ["H", "2e", 0.3672, 0.25, 0.4976], ["F", "2e", 0.0062, 0.25, 0.9192], ["F", "2e", 0.0947, 0.25, 0.7721], ["F", "2e", 0.196, 0.25, 0.0645], ["F", "2e", 0.2879, 0.25, 0.4373], ["F", "2e", 0.4807, 0.25, 0.5805], ["F", "2e", 0.5871, 0.25, 0.8968], ["F", "2e", 0.7167, 0.25, 0.6559], ["F", "2e", 0.7792, 0.25, 0.8413], ["F", "2e", 0.9041, 0.25, 0.6025], ["F", "4f", 0.0848, 0.0401, 0.2401], ["F", "4f", 0.1808, 0.0516, 0.6391], ["F", "4f", 0.3038, 0.0531, 0.8722], ["F", "4f", 0.3769, 0.0327, 0.2602], ["F", "4f", 0.4161, 0.08, 0.7347]], "relaxed_in": "r²SCAN", "starting_structure": "a calculated one from the Materials Project"}, "ground_state": {"method": "r²SCAN", "program": "dft", "energy_above_hull_meV_per_atom": 0, "magnetic_order": "none"}, "notes_on_the_results": {"notes": ["Where the asymmetry is near 1, Vzz's sign and axis say little."]}, "run_times": {"this_property": ["r²SCAN single point with electric field gradients (58 atoms, 50 k-points): 35 s on 16 vCPUs (AMD EPYC)."]}}